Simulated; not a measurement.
{"material": "TiN(001) on V-ended VB₂(0001) (aluminium diboride structure)", "family": "metal films on ceramics with which they would react", "design": {"metal": "TiN(001)", "substrate": "VB2(0001):V"}, "interface": "TiN(001) on V-ended VB₂(0001) (aluminium diboride structure)", "metal_structure": "rock salt", "model": "A clean film on a clean face, at 0 K. It is strained to a common cell with at least six of its atoms to a layer, and never to a smaller one or a multiple of that, even where the two lattices match, so it usually meets the face at many different sites. The work of adhesion is the work to part them, or twice the metal's surface energy if that is less. The contact angle follows from it by the Young–Dupré equation.", "method": "r²SCAN+rVV10 with PAW at 450 eV, in the DFT code. The learned potential PET-MAD searched for the face's reconstruction and the film's placing, and DFT relaxed the lowest that it found, with the ceramic's lower half held and the film's outer layers rigid. There is no dipole correction. The metal's surface energy is for the film's own strain, by r²SCAN+rVV10, with its own PAW datasets and a smooth cutoff centred on 510 eV. The crystal was strained in the plane as the film is, and its planes' spacing was relaxed. A slab of eight such planes, with one cell in the plane and so no room to reconstruct, was relaxed, and counted from that crystal. With no strain that method gives 1.77 J/m², against 1.78 at 450 eV in the DFT code. Each material's crystal, the ceramic's surface energy and an insulator's band edges were calculated once beforehand, and aren't among this design's timed runs. The crystals and edges are from the DFT code, and a surface energy whose method isn't given above is from the DFT code.", "check_against_measurements": {"summary": "This method failed its check. On 45 pairs that would react, changes in the work of adhesion were 1.3 J/m² from those of liquid drops, mostly read at second hand, where 0.45 was allowed and predicting none gives 0.94. Under half of the large changes had the right sign. The drops' works were divided by 0.78, for temperature. A real drop lies on the products of its reaction, while this film lies on the unreacted crystal. The angle was not scored, and the height and any barrier are unchecked.", "properties": {}}, "warnings": ["The film is perfectly ordered, and none of its elements is let gather at a face. Its contact angle is only formal."], "caution": "Some of these results are doubtful; see the notes after them.", "work_of_adhesion_J_per_m2": 3.08, "work_to_part_J_per_m2": 3.08, "work_to_part_before_sides_relax_J_per_m2": 4.42, "work_to_part_by_PET_MAD_J_per_m2": 2.63, "given_back_as_sides_relax_J_per_m2": {"film": 1.05, "ceramic": 0.29}, "contact_angle_degrees": 21, "metal_surface_energy_J_per_m2": 1.59, "ceramic_surface_energy_mean_of_both_faces_J_per_m2": 3.79, "first_layer_above_highest_ceramic_atom_angstrom": 1.99, "first_layer_to_nearest_ceramic_atom": {"N–B": {"least_angstrom": 2.84, "mean_angstrom": 3.47, "film_atoms": 11, "film_atoms_near_the_least": 3, "near_means_within_angstrom": 0.35}, "N–V": {"least_angstrom": 2.04, "mean_angstrom": 2.23, "film_atoms": 11, "film_atoms_near_the_least": 9, "near_means_within_angstrom": 0.35}, "Ti–B": {"least_angstrom": 3.65, "mean_angstrom": 3.73, "film_atoms": 11, "film_atoms_near_the_least": 10, "near_means_within_angstrom": 0.35}, "Ti–V": {"least_angstrom": 2.47, "mean_angstrom": 2.59, "film_atoms": 11, "film_atoms_near_the_least": 11, "near_means_within_angstrom": 0.35}}, "in_the_top_angstrom_of_a_cell_of_the_bare_face": "1 V", "area_angstrom2": 92.5, "film_principal_strains": [-0.0014, -0.0566], "angle_as_laid_between_film_shortest_in_plane_bond_and_face_shortest_repeat_degrees": 3.2, "k_mesh": [3, 3, 1], "structure_relaxed_by_PET_MAD": {"cell_angstrom": [[-8.95, 0.0, 0.0], [2.983, -10.335, 0.0], [0.0, 0.0, 27.134]], "elements": ["B", "B", "B", "B", "B", "B", "B", "B", "B", "B", "B", "B", "B", "B", "B", "B", "B", "B", "B", "B", "B", "B", "B", "B", "V", "V", "V", "V", "V", "V", "V", "V", "V", "V", "V", "V", "B", "B", "B", "B", "B", "B", "B", "B", "B", "B", "B", "B", "B", "B", "B", "B", "B", "B", "B", "B", "B", "B", "B", "B", "V", "V", "V", "V", "V", "V", "V", "V", "V", "V", "V", "V", "B", "B", "B", "B", "B", "B", "B", "B", "B", "B", "B", "B", "B", "B", "B", "B", "B", "B", "B", "B", "B", "B", "B", "B", "V", "V", "V", "V", "V", "V", "V", "V", "V", "V", "V", "V", "Ti", "Ti", "Ti", "Ti", "Ti", "Ti", "Ti", "Ti", "Ti", "Ti", "Ti", "N", "N", "N", "N", "N", "N", "N", "N", "N", "N", "N", "Ti", "Ti", "Ti", "Ti", "Ti", "Ti", "Ti", "Ti", "Ti", "Ti", "Ti", "N", "N", "N", "N", "N", "N", "N", "N", "N", "N", "N", "Ti", "Ti", "Ti", "Ti", "Ti", "Ti", "Ti", "Ti", "Ti", "Ti", "Ti", "N", "N", "N", "N", "N", "N", "N", "N", "N", "N", "N", "Ti", "Ti", "Ti", "Ti", "Ti", "Ti", "Ti", "Ti", "Ti", "Ti", "Ti", "N", "N", "N", "N", "N", "N", "N", "N", "N", "N", "N"], "positions_angstrom": [[-4.475, -6.028, 5.5], [-5.967, -3.444, 5.5], [-7.458, -0.861, 5.5], [-1.492, -6.028, 5.5], [-2.983, -3.444, 5.5], [-4.475, -0.861, 5.5], [-2.983, -8.612, 5.5], [1.492, -6.028, 5.5], [0.0, -3.444, 5.5], [-1.492, -0.861, 5.5], [0.0, -8.612, 5.5], [-5.967, -8.612, 5.5], [-2.983, -6.889, 5.5], [-4.475, -4.306, 5.5], [-5.967, -1.722, 5.5], [0.0, -6.889, 5.5], [-1.492, -4.306, 5.5], [-2.983, -1.722, 5.5], [-1.492, -9.473, 5.5], [-5.967, -6.889, 5.5], [-7.458, -4.306, 5.5], [0.0, -1.722, 5.5], [1.492, -9.473, 5.5], [-4.475, -9.473, 5.5], [-4.475, -7.751, 7.028], [-5.967, -5.167, 7.028], [-7.459, -2.584, 7.028], [-1.492, -7.751, 7.028], [-2.984, -5.167, 7.028], [-4.475, -2.584, 7.028], [-2.984, -10.335, 7.028], [1.492, -7.751, 7.028], [-0.0, -5.167, 7.028], [-1.492, -2.584, 7.028], [-0.0, -10.335, 7.028], [2.983, -10.335, 7.028], [-4.475, -6.029, 8.507], [-5.967, -3.445, 8.507], [-7.459, -0.861, 8.507], [-1.492, -6.029, 8.507], [-2.983, -3.445, 8.507], [-4.475, -0.861, 8.507], [-2.983, -8.612, 8.507], [1.492, -6.029, 8.507], [0.0, -3.445, 8.507], [-1.492, -0.861, 8.507], [0.0, -8.612, 8.507], [-5.967, -8.612, 8.507], [-2.983, -6.89, 8.507], [-4.475, -4.306, 8.507], [-5.967, -1.722, 8.507], [-0.0, -6.89, 8.507], [-1.492, -4.306, 8.507], [-2.983, -1.722, 8.507], [-1.492, -9.474, 8.507], [-5.967, -6.89, 8.507], [-7.459, -4.306, 8.507], [-0.0, -1.722, 8.507], [1.492, -9.474, 8.507], [-4.475, -9.474, 8.507], [-4.447, -7.744, 10.013], [-5.963, -5.16, 10.012], [-7.478, -2.592, 10.016], [-1.489, -7.749, 10.007], [-2.977, -5.161, 10.024], [-4.49, -2.591, 10.0], [-5.98, 0.001, 10.001], [1.504, -7.746, 9.986], [-0.004, -5.172, 10.019], [-1.498, -2.587, 10.007], [-2.987, -0.001, 9.972], [0.012, -0.002, 9.99], [-4.437, -6.007, 11.568], [-6.009, -3.449, 11.582], [-7.485, -0.868, 11.574], [-1.476, -6.037, 11.587], [-3.006, -3.432, 11.572], [-4.506, -0.865, 11.428], [-2.968, -8.61, 11.59], [1.505, -6.032, 11.536], [-0.036, -3.455, 11.587], [-1.499, -0.854, 11.508], [0.021, -8.617, 11.498], [-5.911, -8.598, 11.482], [-2.949, -6.883, 11.611], [-4.489, -4.294, 11.592], [-6.021, -1.738, 11.522], [0.028, -6.905, 11.559], [-1.504, -4.302, 11.588], [-3.011, -1.719, 11.514], [-1.498, -9.478, 11.513], [-5.921, -6.878, 11.464], [-7.488, -4.319, 11.58], [-0.024, -1.72, 11.561], [1.513, -9.469, 11.411], [-4.452, -9.463, 11.577], [-4.417, -7.633, 13.069], [-5.971, -5.236, 12.956], [-7.608, -2.638, 13.039], [-1.391, -7.833, 12.977], [-2.927, -5.084, 13.058], [-4.577, -2.469, 12.929], [-5.937, -0.104, 12.949], [1.663, -7.82, 12.884], [-0.02, -5.256, 13.046], [-1.565, -2.5, 12.994], [-2.995, 0.009, 12.828], [-0.061, 0.097, 12.898], [-8.095, -7.512, 15.242], [-11.813, -0.037, 15.353], [-9.059, -1.086, 15.23], [-9.896, -3.819, 15.187], [-10.788, -6.57, 15.212], [-11.605, -9.317, 15.246], [-12.552, -2.939, 15.238], [-13.534, -5.744, 15.26], [-5.484, -8.599, 15.237], [-15.204, -1.845, 15.219], [-7.213, -4.633, 15.246], [-7.381, -9.479, 14.221], [-10.831, -1.955, 15.155], [-8.045, -2.814, 15.196], [-8.952, -5.646, 15.175], [-9.832, -8.424, 15.163], [-13.41, -0.861, 14.279], [-11.741, -4.789, 15.192], [-12.638, -7.597, 15.221], [-7.344, -0.029, 15.063], [-14.365, -3.798, 15.015], [-6.163, -6.782, 14.285], [-6.288, -6.621, 17.487], [-7.086, -9.424, 17.486], [-7.351, -0.037, 17.325], [-8.137, -2.847, 17.366], [-8.965, -5.671, 17.352], [-9.799, -8.488, 17.346], [-10.873, -1.913, 17.348], [-11.704, -4.741, 17.369], [-12.552, -7.557, 17.363], [-13.587, -0.976, 17.493], [-14.392, -3.793, 17.34], [-8.044, -7.545, 17.36], [-11.829, -0.038, 17.379], [-9.104, -0.987, 17.362], [-9.92, -3.796, 17.338], [-10.756, -6.615, 17.346], [-11.565, -9.422, 17.364], [-12.63, -2.86, 17.359], [-13.469, -5.681, 17.363], [-5.334, -8.506, 17.371], [-15.336, -1.91, 17.355], [-7.211, -4.725, 17.363], [-8.033, -7.552, 19.521], [-11.83, -0.036, 19.521], [-9.118, -0.975, 19.521], [-9.931, -3.794, 19.521], [-10.745, -6.612, 19.521], [-11.558, -9.431, 19.521], [-12.643, -2.854, 19.521], [-13.457, -5.673, 19.521], [-5.32, -8.491, 19.521], [-15.356, -1.915, 19.521], [-7.219, -4.733, 19.521], [-7.083, -9.431, 19.521], [-10.88, -1.915, 19.521], [-8.168, -2.854, 19.521], [-8.982, -5.673, 19.521], [-9.796, -8.491, 19.521], [-13.593, -0.975, 19.521], [-11.694, -4.733, 19.521], [-12.508, -7.552, 19.521], [-7.355, -0.036, 19.521], [-14.406, -3.794, 19.521], [-6.27, -6.612, 19.521], [-6.27, -6.612, 21.634], [-7.083, -9.431, 21.634], [-7.355, -0.036, 21.634], [-8.168, -2.854, 21.634], [-8.982, -5.673, 21.634], [-9.796, -8.491, 21.634], [-10.88, -1.915, 21.634], [-11.694, -4.733, 21.634], [-12.508, -7.552, 21.634], [-13.593, -0.975, 21.634], [-14.406, -3.794, 21.634], [-8.033, -7.552, 21.634], [-11.83, -0.036, 21.634], [-9.118, -0.975, 21.634], [-9.931, -3.794, 21.634], [-10.745, -6.612, 21.634], [-11.558, -9.431, 21.634], [-12.643, -2.854, 21.634], [-13.457, -5.673, 21.634], [-5.32, -8.491, 21.634], [-15.356, -1.915, 21.634], [-7.219, -4.733, 21.634]]}, "structure_relaxed_by_DFT": {"cell_angstrom": [[-8.95, 0.0, 0.0], [2.983, -10.335, 0.0], [0.0, 0.0, 27.134]], "elements": ["B", "B", "B", "B", "B", "B", "B", "B", "B", "B", "B", "B", "B", "B", "B", "B", "B", "B", "B", "B", "B", "B", "B", "B", "V", "V", "V", "V", "V", "V", "V", "V", "V", "V", "V", "V", "B", "B", "B", "B", "B", "B", "B", "B", "B", "B", "B", "B", "B", "B", "B", "B", "B", "B", "B", "B", "B", "B", "B", "B", "V", "V", "V", "V", "V", "V", "V", "V", "V", "V", "V", "V", "B", "B", "B", "B", "B", "B", "B", "B", "B", "B", "B", "B", "B", "B", "B", "B", "B", "B", "B", "B", "B", "B", "B", "B", "V", "V", "V", "V", "V", "V", "V", "V", "V", "V", "V", "V", "Ti", "Ti", "Ti", "Ti", "Ti", "Ti", "Ti", "Ti", "Ti", "Ti", "Ti", "N", "N", "N", "N", "N", "N", "N", "N", "N", "N", "N", "Ti", "Ti", "Ti", "Ti", "Ti", "Ti", "Ti", "Ti", "Ti", "Ti", "Ti", "N", "N", "N", "N", "N", "N", "N", "N", "N", "N", "N", "Ti", "Ti", "Ti", "Ti", "Ti", "Ti", "Ti", "Ti", "Ti", "Ti", "Ti", "N", "N", "N", "N", "N", "N", "N", "N", "N", "N", "N", "Ti", "Ti", "Ti", "Ti", "Ti", "Ti", "Ti", "Ti", "Ti", "Ti", "Ti", "N", "N", "N", "N", "N", "N", "N", "N", "N", "N", "N"], "positions_angstrom": [[-4.475, -6.028, 5.5], [-5.967, -3.444, 5.5], [-7.458, -0.861, 5.5], [-1.492, -6.028, 5.5], [-2.983, -3.444, 5.5], [-4.475, -0.861, 5.5], [-2.983, -8.612, 5.5], [1.492, -6.028, 5.5], [0.0, -3.444, 5.5], [-1.492, -0.861, 5.5], [0.0, -8.612, 5.5], [-5.967, -8.612, 5.5], [-2.983, -6.889, 5.5], [-4.475, -4.306, 5.5], [-5.967, -1.722, 5.5], [0.0, -6.889, 5.5], [-1.492, -4.306, 5.5], [-2.983, -1.722, 5.5], [-1.492, -9.473, 5.5], [-5.967, -6.889, 5.5], [-7.458, -4.306, 5.5], [0.0, -1.722, 5.5], [1.492, -9.473, 5.5], [-4.475, -9.473, 5.5], [-4.475, -7.751, 7.028], [-5.967, -5.167, 7.028], [-7.459, -2.584, 7.028], [-1.492, -7.751, 7.028], [-2.984, -5.167, 7.028], [-4.475, -2.584, 7.028], [-2.984, -10.335, 7.028], [1.492, -7.751, 7.028], [-0.0, -5.167, 7.028], [-1.492, -2.584, 7.028], [-0.0, -10.335, 7.028], [2.983, -10.335, 7.028], [-4.475, -6.029, 8.507], [-5.967, -3.445, 8.507], [-7.459, -0.861, 8.507], [-1.492, -6.029, 8.507], [-2.983, -3.445, 8.507], [-4.475, -0.861, 8.507], [-2.983, -8.612, 8.507], [1.492, -6.029, 8.507], [0.0, -3.445, 8.507], [-1.492, -0.861, 8.507], [0.0, -8.612, 8.507], [-5.967, -8.612, 8.507], [-2.983, -6.89, 8.507], [-4.475, -4.306, 8.507], [-5.967, -1.722, 8.507], [0.0, -6.89, 8.507], [-1.492, -4.306, 8.507], [-2.983, -1.722, 8.507], [-1.492, -9.474, 8.507], [-5.967, -6.89, 8.507], [-7.459, -4.306, 8.507], [0.0, -1.722, 8.507], [1.492, -9.474, 8.507], [-4.475, -9.474, 8.507], [-4.444, -7.745, 10.017], [-5.96, -5.154, 10.014], [-7.477, -2.592, 10.021], [-1.485, -7.752, 10.02], [-2.98, -5.166, 10.03], [-4.491, -2.603, 10.002], [-5.987, 0.004, 10.006], [1.494, -7.742, 9.987], [-0.001, -5.172, 10.029], [-1.504, -2.586, 10.019], [-2.989, 0.002, 9.976], [0.012, -0.003, 9.988], [-4.441, -6.01, 11.574], [-6.004, -3.448, 11.565], [-7.487, -0.871, 11.563], [-1.477, -6.036, 11.598], [-3.004, -3.434, 11.574], [-4.512, -0.87, 11.421], [-2.974, -8.616, 11.589], [1.506, -6.032, 11.539], [-0.03, -3.454, 11.586], [-1.506, -0.853, 11.507], [0.017, -8.62, 11.508], [-5.924, -8.596, 11.482], [-2.95, -6.886, 11.607], [-4.482, -4.298, 11.583], [-6.018, -1.738, 11.527], [0.028, -6.905, 11.569], [-1.499, -4.304, 11.589], [-3.015, -1.719, 11.517], [-1.502, -9.488, 11.519], [-5.923, -6.877, 11.459], [-7.481, -4.316, 11.579], [-0.024, -1.721, 11.557], [1.507, -9.466, 11.406], [-4.462, -9.463, 11.571], [-4.45, -7.638, 13.056], [-5.966, -5.228, 12.955], [-7.595, -2.635, 13.027], [-1.408, -7.832, 12.962], [-2.929, -5.08, 13.043], [-4.571, -2.484, 12.92], [-5.95, -0.103, 12.954], [1.669, -7.807, 12.889], [0.0, -5.258, 13.033], [-1.56, -2.499, 12.98], [-3.009, -0.005, 12.807], [-0.076, 0.085, 12.866], [-8.096, -7.496, 15.205], [-11.809, -0.038, 15.282], [-9.05, -1.084, 15.199], [-9.893, -3.821, 15.162], [-10.778, -6.565, 15.19], [-11.586, -9.297, 15.227], [-12.541, -2.945, 15.207], [-13.525, -5.75, 15.233], [-5.462, -8.61, 15.207], [-15.198, -1.842, 15.199], [-7.224, -4.626, 15.222], [-7.337, -9.506, 14.26], [-10.829, -1.952, 15.111], [-8.04, -2.809, 15.166], [-8.951, -5.647, 15.145], [-9.822, -8.421, 15.116], [-13.409, -0.87, 14.274], [-11.739, -4.786, 15.16], [-12.627, -7.595, 15.189], [-7.307, -0.03, 15.052], [-14.362, -3.8, 14.965], [-6.16, -6.792, 14.29], [-6.28, -6.611, 17.447], [-7.076, -9.421, 17.45], [-7.344, -0.029, 17.276], [-8.123, -2.835, 17.308], [-8.958, -5.662, 17.294], [-9.79, -8.475, 17.311], [-10.862, -1.92, 17.294], [-11.705, -4.743, 17.317], [-12.55, -7.56, 17.31], [-13.578, -0.976, 17.472], [-14.386, -3.791, 17.273], [-8.032, -7.53, 17.332], [-11.822, -0.034, 17.318], [-9.099, -0.983, 17.338], [-9.916, -3.792, 17.317], [-10.751, -6.61, 17.322], [-11.557, -9.418, 17.346], [-12.623, -2.86, 17.337], [-13.469, -5.678, 17.331], [-5.334, -8.506, 17.339], [-15.321, -1.898, 17.323], [-7.207, -4.717, 17.341], [-8.026, -7.548, 19.493], [-11.823, -0.031, 19.493], [-9.111, -0.971, 19.493], [-9.925, -3.79, 19.493], [-10.738, -6.608, 19.493], [-11.552, -9.427, 19.493], [-12.637, -2.85, 19.493], [-13.451, -5.669, 19.493], [-5.314, -8.487, 19.493], [-15.349, -1.91, 19.493], [-7.213, -4.729, 19.493], [-7.077, -9.427, 19.493], [-10.874, -1.91, 19.493], [-8.162, -2.85, 19.493], [-8.976, -5.669, 19.493], [-9.789, -8.487, 19.493], [-13.586, -0.971, 19.493], [-11.688, -4.729, 19.493], [-12.501, -7.548, 19.493], [-7.348, -0.031, 19.493], [-14.4, -3.79, 19.493], [-6.263, -6.608, 19.493], [-6.263, -6.608, 21.606], [-7.077, -9.427, 21.606], [-7.348, -0.032, 21.606], [-8.162, -2.85, 21.606], [-8.976, -5.669, 21.606], [-9.789, -8.487, 21.606], [-10.874, -1.91, 21.606], [-11.688, -4.729, 21.606], [-12.501, -7.548, 21.606], [-13.586, -0.971, 21.606], [-14.4, -3.79, 21.606], [-8.026, -7.548, 21.606], [-11.823, -0.031, 21.606], [-9.111, -0.971, 21.606], [-9.925, -3.79, 21.606], [-10.738, -6.608, 21.606], [-11.552, -9.427, 21.606], [-12.637, -2.85, 21.606], [-13.451, -5.669, 21.606], [-5.314, -8.487, 21.606], [-15.349, -1.91, 21.606], [-7.213, -4.729, 21.606]]}, "notes_on_the_results": {"warnings": ["The first layer has been pulled out of shape. For 3 of its 11 N, the nearest atom of the film's other layers is 3.16 to 3.20 Å away, against 2.11 Å as it was laid. Parting the film just behind that layer wasn't calculated.", "To fit the cell, the film's area is reduced by over 5%. The metal's surface energy is that strained film's. The comparison with measurements used unstrained ones, so it doesn't test this one.", "The work to part, the contact angle and any cap on the work of adhesion are the strained film's too. A thick film or a drop would shed the strain, and its values would need a less strained cell.", "By PET-MAD's energies of known phases, these two would react, by 0.05 eV an atom. This is their contact before any new phase has grown."]}, "run_times": ["search of a film's placings with PET-MAD (196 atoms): 197 s on 16 vCPUs (AMD EPYC).", "r²SCAN+rVV10 relaxation of a slab, 5 runs (88 to 196 atoms): 53 to 2,261 s each on 16 vCPUs (AMD EPYC, Intel Xeon).", "r²SCAN+rVV10 relaxation of a metal's crystal and slab, 2 runs (16 atoms): 58 to 81 s each on 16 vCPUs (AMD EPYC, Intel Xeon)."]}